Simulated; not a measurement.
{"formula": "BaSrNi", "space_group": "C2/m", "property": "Bader charges", "method": {"name": "r²SCAN+rVV10, with Bader's analysis of the density", "program": "our DFT code", "known_error": "In our tests on over 100 crystals, our DFT code's and VASP's mean charges of an element differed by 0.01 e in the median, and by about 0.3 e at most, in perchlorates, where our DFT code's match a calculation with all the electrons."}, "notes": ["A Bader charge is not an oxidation state: in a salt it's usually smaller, and in an alloy it also counts how the atoms share the space.", "Our own script averages the atoms' charges, and gives any maximum of the density on a bond between two like atoms of a non-metal or metalloid to those atoms.", "Electrons between the atoms, as in an electride, count as an atom's unless the density has a maximum there.", "The remaining notes are on the crystal's structure and ground state.", "r²SCAN+rVV10 can give a metal moments that are too large, or that the real one lacks, and can choose the wrong order."], "structure": {"cell": {"a": 16.101, "b": 4.235, "c": 7.158, "beta": 101.84}, "sites": [["Ba", "4i", 0.0908, 0, 0.2782], ["Sr", "4i", 0.3342, 0, 0.2146], ["Ni", "4i", 0.255, 0, 0.5612]], "relaxed_in": "r²SCAN+rVV10", "starting_structure": "a calculated one from the Alexandria database"}, "values": {"mean_charges_e": {"Ba": 0.67, "Sr": 0.61, "Ni": -1.25}, "mean_basin_volumes_Å3": {"Ba": 45.3, "Sr": 42.0, "Ni": 31.3}, "electrons_outside_the_atoms_per_formula_unit": 0.03}, "ground_state": {"method": "r²SCAN+rVV10", "program": "our DFT code", "energy_above_hull_meV_per_atom": 44, "magnetic_order": "antiferromagnetic"}, "notes_on_the_results": {"notes": ["The density has maxima away from the nuclei, whose 0.03 electrons per formula unit belong to no atom."]}, "run_times": {"this_property": ["Our DFT code, r²SCAN+rVV10 single point with Bader charges, 2 runs (12 atoms, 196 k-points, spin-polarised): 13 to 16 min each on 16 vCPUs (AMD EPYC)."]}}